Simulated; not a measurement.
{"formula": "MgRuB", "space_group": "Fddd", "property": "optical response and colour of a metal", "method": {"name": "r²SCAN", "program": "dft", "known_error": "In our tests on 21 metals, its reflectance near 633 nm missed the measured one by 4 percentage points in the median, but by 19 to 28 in copper, TiN and AuAl₂, and in an earlier test by 38 in VN."}, "notes": ["The spectrum is that of independent particles, without local fields or spin–orbit coupling. The free electrons' damping isn't calculated, but taken as 0.1 eV. The transitions between bands are smeared by 0.1 eV, and their lifetimes, which would smooth peaks and dips, are left out.", "A reflectance is a flat surface's at normal incidence, and the colour is that of its mirror reflection in daylight. They and ε are means over polarisations. The film is free-standing and has that mean ε, and the sunlight is AM1.5G. The sphere is far smaller than the wavelength, and a value for a range is a mean over photon energy.", "The lowest plasmon is taken as the first energy at which ε₁ rises through zero with an ε₂ under 2, or under 5 if that zero is sharp. The strongest peak of energy loss can lie far higher. Over 8 eV ε₁ often grazes zero, so the plasmon can be many eV wide, and another zero could have counted. Its energy hasn't been tested against measurement."], "structure": {"origin_choice": 2, "cell": {"a": 6.508, "b": 9.332, "c": 10.305}, "sites": [["Mg", "16c", 0, 0, 0], ["Ru", "16g", 0.125, 0.125, 0.4882], ["B", "16f", 0.125, 0.4532, 0.125]], "relaxed_in": "r²SCAN", "starting_structure": "a calculated one, made by putting other elements into a structure from the Materials Project or the Crystallography Open Database and relaxing it with the learned potential PET-OMat"}, "values": {"unscreened_plasma_energy_of_free_electrons_eV": 3.06, "least_unscreened_plasma_energy_over_polarisations_eV": 2.92, "polarisation_of_plasmon_and_onset": "along b", "lowest_plasmon_eV": 17.11, "interband_onset_eV": null, "reflectance_percent": {"450 nm": 49, "550 nm": 50, "633 nm": 51, "650 nm": 51}, "permittivity_at_633_nm": {"ε1": 5.0, "ε2": 21}, "interband_ε2": {"0.5 eV": 31, "0.75 eV": 19, "1 eV": 24, "1.25 eV": 30, "1.5 eV": 22, "2 eV": 20, "3 eV": 12, "5 eV": 11}, "colour_CIELAB": {"L*": 76, "a*": 0, "b*": 2, "C*": 2}, "sunlight_absorbed_by_an_opaque_piece_percent": 48, "daylight_through_a_10_nm_film_percent": 24, "width_of_hyperbolic_range_eV": 0.0, "absorption_of_a_small_sphere_in_water_um2_per_um3": {"400 to 700 nm": 15, "700 to 1350 nm": 4.9}, "mean_interband_ε2_from_800_to_2500_nm": 25}, "ground_state": {"method": "r²SCAN", "program": "dft", "energy_above_hull_meV_per_atom": 23, "magnetic_order": "none"}, "notes_on_the_results": {"notes": ["The free electrons' plasma energy is 3.06 eV (2.9 along a, 3.3 along b and 2.9 along c). The plasmon is given for light polarised along b, where the crystal conducts best. That polarisation's ε₁ first rises through zero at 0.69 eV, but with an ε₂ of 24 that is too damped to count as a plasmon. The lowest zero that is sharp, or has little loss, is the plasmon at 17.11 eV.", "Up to 8 eV, the mean ε₂ of the transitions between bands has a local peak of 32 at 1.2 eV. For light polarised along b, the ε₂ of the transitions between bands is already over 1 at 0.3 eV, the lowest energy that is looked at, so no onset is given. A clear window, in which it stays under 1 just above the plasmon, is looked for only where the plasmon lies under 5 eV.", "At 633 nm, depending on the polarisation, it reflects 53% along a, 48% along b and 53% along c, a contrast of 5 points.", "The absorption of a small sphere of it in water has no strong, clear peak between 0.5 and 5 eV, but rises to 43 μm² per μm³ by 5 eV. The sphere's plasmon needs ε₁ near −3.5 and a small ε₂.", "From 3.67 eV to 4.43 eV, ε₁ is negative for one polarisation and positive for another, and that is the widest of several such stretches. But to count as hyperbolic it has to be larger in size than ε₂ in both, and no such range is 0.05 eV wide. Within that stretch it comes nearest at 4.04 eV, where ε is −3.2 + 11i along a, 2.5 + 11i along b and 0.75 + 10i along c."]}, "run_times": {"this_property": ["r²SCAN single point with independent-particle optics (12 atoms, 8×8×8 k-mesh, 130 bands, k·p interpolation between the k-points): 2.2 min on 4 vCPUs (AMD EPYC)."]}}